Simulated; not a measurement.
{"formula": "Cs2ZrGe2O7", "space_group": "C2/c", "property": "refractive index and optical absorption", "method": {"name": "r²SCAN by independent particles, moved to HSE06's gap, without excitons, local fields, phonons or spin–orbit coupling", "program": "dft", "known_error": "In our tests on 54 crystals with direct gaps over 1.2 eV, it missed the refractive index measured below the gap by 3% on average, while Abbe numbers were about a quarter too high, and absorption near the edge was often only half the measured."}, "notes": ["The remaining notes are on the crystal's structure and ground state.", "The gap in r²SCAN is typically 20 to 30% too narrow, by our tests."], "values": {"refractive_index_at_long_wavelengths": 1.8, "electronic_permittivity": 3.22, "refractive_index_at_589_nm": 1.82, "refractive_index_at_589_nm_by_polarisation": {"perpendicular to the ab plane": 1.78, "along a": 1.84, "along b": 1.85}, "birefringence_at_long_wavelengths": 0.063, "birefringence_at_589_nm": 0.068, "abbe_number": 47, "onset_of_direct_absorption_at_1_per_μm_eV": 6.35, "onset_above_band_gap_eV": 0.54, "onset_of_direct_absorption_at_10_per_μm_eV": 6.74, "direct_absorption_at_589_nm_per_μm": 0, "efficiency_of_an_ideal_solar_cell_0.5_μm_thick_by_direct_absorption_percent": 0.0}, "structure": {"cell": {"a": 10.17, "b": 5.84, "c": 13.755, "beta": 104.86}, "sites": [["Cs", "8f", 0.1479, 0.2266, 0.6805], ["Zr", "4c", 0.25, 0.25, 0], ["Ge", "8f", 0.0412, 0.2681, 0.3797], ["O", "4e", 0, 0.1902, 0.25], ["O", "8f", 0.1158, 0.2879, 0.0921], ["O", "8f", 0.1264, 0.4704, 0.8917], ["O", "8f", 0.1399, 0.036, 0.4342]], "relaxed_in": "r²SCAN", "starting_structure": "a guess, made by putting other elements into another crystal's structure, and relaxing or resizing it with learned potentials"}, "ground_state": {"method": "r²SCAN", "program": "dft", "energy_above_hull_meV_per_atom": 0, "magnetic_order": "none"}, "notes_on_the_results": {"notes": ["Every transition is moved up by 1.13 eV, which makes the least direct gap 5.81 eV, as in HSE06. That is also its band gap.", "The transition across r²SCAN's least direct gap, at Γ, is forbidden or nearly so: its Kane energy 2|p|²/m is under 0.01 eV. The first transition at that point whose mean Kane energy is 1 eV or more lies 0.57 eV higher.", "Direct absorption that is under 1 per μm, but can still matter in a thick piece, begins at the least direct gap of 5.81 eV.", "The polarisations' onsets lie close together: their spread, from where one reaches 1 per μm to where all do, is 0.05 eV.", "Up to 13 eV, the mean ε₂, smoothed by 0.1 eV, has a peak of 5.4 at 7.6 eV.", "The onsets share the error of HSE06's gap. In our tests on crystals other than halides to which it gave 4 to 6 eV, HSE06 missed 14 measured band gaps by 0.4 eV on average, nearly always too narrow, and 28 edges of absorption by as much, either way."]}, "run_times": {"this_property": ["HSE06 single point with band energies (24 atoms, 15 k-points, bands at 5 k-points): 11 s on 16 vCPUs (AMD EPYC).", "r²SCAN single point with independent-particle optics (24 atoms, 50 k-points, 191 bands, k·p interpolation between the k-points): 64 s on 4 vCPUs (AMD EPYC).", "r²SCAN single point with independent-particle optics (24 atoms, 50 k-points, 1 k-point for the optics, 59 empty bands): 48 s on 4 vCPUs (AMD EPYC).", "Together these used 10 vCPU-minutes."]}}